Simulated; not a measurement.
{"series": "RhCl(CO)2* → Rh(CO)2* + Cl*, on the clean faces of conductors", "what_changes": "the face", "about": "These values are gathered from the members' own records, and the series may have further members that aren't given here. A pair of members is compared in the methods that have both. The methods disagree on it if two put it in opposite orders, each by more than any stated margin, and it's otherwise too close to tell if one is within that margin. Signs are counted likewise. A percentage is null where the mean size is within the margin. Agreement between methods doesn't show that they're right.", "quantities": [{"quantity": "the reaction's energy, in eV", "methods_and_checks": ["Plane-wave PAW DFT. rev-vdW-DF2 made the structures and vibrations, from starts that learned potentials proposed, and r²SCAN+rVV10, optB88-vdW and RPBE are single points on those structures. optB88-vdW is close kin to rev-vdW-DF2, so their agreement shows little, and RPBE has no dispersion, so it binds large fragments too weakly. A star marks what is adsorbed. Each fragment is alone in its cell on a clean face, where a film that grows is crowded and rough. Energies are electronic, with no zero-point energy unless they say so. Against 9 binding energies of H, O and small molecules on Ru, Rh and Ir, derived from measurements, the mean absolute error was 0.33 eV (29% of the mean size) in rev-vdW-DF2, 0.49 (43%) in r²SCAN+rVV10, 0.33 (29%) in optB88-vdW and 0.29 (25%) in RPBE. In rev-vdW-DF2, all of them were too strong. RPBE's error is mostly that of NH₃ and two alkanes, which it binds too weakly or not at all. In rev-vdW-DF2, 7 differences between them of over 0.2 eV (0.61 on average) were 25% off, and 100% had the right sign. So rev-vdW-DF2 missed our pass mark (0.2 eV and 25%, with differences under 50% off and 85% right in sign). Trends between faces are barely tested. No measured case had a halogen, a precursor or a large ligand, or was on Mo or a compound. In all 26 whole reactions that were checked against tabulated enthalpies (of metal halides, carbonyls and RuO₄), all four methods put the way from the gaseous precursor to the film too far uphill, by a mean 1.6 to 1.9 eV a molecule (47% to 57% of the mean size). Their spread doesn't show this error, and how it's shared among the steps is unknown."], "members": [{"member": "MnP-type RhSi(011)", "rev-vdW-DF2": -0.63, "r²SCAN+rVV10": -0.65, "optB88-vdW": -0.7, "RPBE": -0.94}, {"member": "Rh(100)", "rev-vdW-DF2": -0.5, "r²SCAN+rVV10": -0.59, "optB88-vdW": -0.47, "RPBE": -0.42}, {"member": "Rh(111)", "note": "Rh(CO)2* has a ligand that touches its Rh only by another atom than the usual C, which is 2.59 Å away.", "rev-vdW-DF2": -0.25, "r²SCAN+rVV10": -0.31, "optB88-vdW": -0.15, "RPBE": -0.09}, {"member": "Rh(211)", "rev-vdW-DF2": -0.54, "r²SCAN+rVV10": -0.56, "optB88-vdW": -0.53, "RPBE": -0.71}, {"member": "RhAl(110)", "rev-vdW-DF2": -0.73, "r²SCAN+rVV10": -0.78, "optB88-vdW": -0.73, "RPBE": -0.74}], "agreement": {"margin": 0.05, "all methods but RPBE": {"on_each_member's_sign": {"agree": 5, "disagree": 0}, "on_each_pair's_order": {"agree": 8, "disagree": 0, "too_close_to_tell": 2}}, "all methods": {"on_each_member's_sign": {"agree": 5, "disagree": 0}, "on_each_pair's_order": {"agree": 7, "disagree": 1, "too_close_to_tell": 2}}, "r²SCAN+rVV10 against rev-vdW-DF2": {"on_each_member's_sign": {"agree": 5, "disagree": 0}, "on_each_pair's_order": {"agree": 9, "disagree": 0, "too_close_to_tell": 1}, "mean_difference": -0.048, "mean_absolute_difference_as_percent_of_the_mean_size": 9.1, "mean_absolute_difference_in_changes_between_members_as_percent_of_their_mean_size": 16.5}, "optB88-vdW against rev-vdW-DF2": {"on_each_member's_sign": {"agree": 5, "disagree": 0}, "on_each_pair's_order": {"agree": 8, "disagree": 0, "too_close_to_tell": 2}, "mean_difference": 0.014, "mean_absolute_difference_as_percent_of_the_mean_size": 7.9, "mean_absolute_difference_in_changes_between_members_as_percent_of_their_mean_size": 33.9}, "RPBE against rev-vdW-DF2": {"on_each_member's_sign": {"agree": 5, "disagree": 0}, "on_each_pair's_order": {"agree": 7, "disagree": 1, "too_close_to_tell": 2}, "mean_difference": -0.05, "mean_absolute_difference_as_percent_of_the_mean_size": 27.5, "mean_absolute_difference_in_changes_between_members_as_percent_of_their_mean_size": 109.2}}}, {"quantity": "the barrier, as the rise from the reactants to the highest of them, the top and the products, in eV", "methods_and_checks": ["Plane-wave PAW DFT. rev-vdW-DF2 made the structures and vibrations, from starts that learned potentials proposed, and r²SCAN+rVV10, optB88-vdW and RPBE are single points on those structures. optB88-vdW is close kin to rev-vdW-DF2, so their agreement shows little, and RPBE has no dispersion, so it binds large fragments too weakly. A star marks what is adsorbed. Each fragment is alone in its cell on a clean face, where a film that grows is crowded and rough. Energies are electronic, with no zero-point energy unless they say so. Against 15 barriers of small molecules on Ru, Rh, Ir and NiAl, derived from measurements (three are those of functionals that match molecular beams, one of them RPBE), the mean absolute error was 0.41 eV (46% of the mean size) in rev-vdW-DF2, 0.50 (55%) in r²SCAN+rVV10, 0.35 (39%) in optB88-vdW and 0.16 (18%) in RPBE. On average rev-vdW-DF2 put the 7 from the gas 0.56 eV (77%) too low, the 5 splittings on the surface 0.29 eV (31%) too low and the 3 recombinations 0.28 eV (22%) too high. In rev-vdW-DF2, 29 differences between them of over 0.2 eV (0.87 on average) were 58% off, and 86% had the right sign. So rev-vdW-DF2 missed our pass mark (0.2 eV and 25%, with differences under 50% off and 85% right in sign). RPBE met it. Trends between faces are barely tested. No measured case had a halogen, a precursor or a large ligand, or was on Mo or a silicide. In all 26 whole reactions that were checked against tabulated enthalpies (of metal halides, carbonyls and RuO₄), all four methods put the way from the gaseous precursor to the film too far uphill, by a mean 1.6 to 1.9 eV a molecule (47% to 57% of the mean size). Their spread doesn't show this error, and how it's shared among the steps is unknown."]}]}